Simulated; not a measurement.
{"formula": "YbSi2", "space_group": "I4_1/amd", "property": "plasma frequency and Fermi velocity", "method": {"name": "r²SCAN", "program": "The DFT code and BoltzTraP2 26.3.1", "known_error": "In our tests on 28 metals, its plasma frequencies missed the measured ones by 13% in the median and were mostly too high, most of all in the magnets Fe and FeSn, at 1.7 and 2.6 times the measured."}, "notes": ["BoltzTraP2 interpolated the bands from 525 irreducible k-points. The sums over the Fermi surface are at 300 K, without spin–orbit coupling. The plasma frequency is Drude's, unscreened. All electrons are taken to have one mean free path λ, which isn't calculated. Correlations that make electrons heavier are left out.", "The remaining notes are on the crystal's structure and ground state.", "r²SCAN binds trivalent Yb too weakly, by about 0.6 eV for each Yb atom beyond its usual error, and divalent YbCl₂ by 0.4, in our tests against measurement. It also puts Yb's filled 4f levels too high, which narrows the gap of a compound of divalent Yb or closes it."], "caution": "The crystal's structure or ground state is in some doubt; see the notes after the results.", "values": {"plasma_frequency_eV": 3.09, "rms_fermi_velocity_1e5_m_per_s": 4.11, "resistivity_times_mean_free_path_1e-16_ohm_m2": 23.2, "lowest_plasma_frequency_eV": 2.95, "highest_plasma_frequency_eV": 3.16, "resistivity_times_mean_free_path_along_best_axis_1e-16_ohm_m2": 21.8, "resistivity_times_mean_free_path_along_worst_axis_1e-16_ohm_m2": 26.4}, "structure": {"origin_choice": 2, "cell": {"a": 4.086, "c": 13.513}, "sites": [["Yb", "4a", 0, 0.75, 0.125], ["Si", "8e", 0, 0.25, 0.2909]], "relaxed_in": "r²SCAN", "starting_structure": "a calculated one from the Materials Project"}, "ground_state": {"method": "r²SCAN", "program": "dft", "energy_above_hull_meV_per_atom": 0, "magnetic_order": "none"}, "notes_on_the_results": {"notes": ["The plasma frequency is 3.16 eV in the ab plane and 2.95 along c, with a root mean square of 3.09. On their own k-mesh, these sums have 0.41 states per eV and atom at the Fermi level.", "The resistivity times λ is 21.8 × 10⁻¹⁶ Ω m² in the ab plane and 26.4 along c, with a harmonic mean of 23.2.", "The remaining notes are on the crystal's structure and ground state.", "Only estimates put some other structures of this formula higher, so one may still be lower. They rest partly on a stored DFT result in the DFT code's r²SCAN+rVV10, shifted by a fit to the scale of the DFT code's r²SCAN, and partly on structures that a learned potential relaxed, and DFT didn't.", "Spin–orbit coupling takes the ground state's density of states at the Fermi level from 0.38 to 0.48 per eV per atom."]}, "run_times": {"this_property": ["r²SCAN single point with band energies, 2 runs (6 atoms, 400 k-points): 12 s (bands at 87 k-points) and 16 s (bands at 180 k-points) on 4 vCPUs (AMD EPYC).", "r²SCAN single point with band energies, 3 runs (6 atoms, 400 k-points): from 7 s (bands at 320 k-points) to 8 s (bands at 525 k-points) on 16 vCPUs (AMD EPYC), summing to 23 s.", "BoltzTraP2, band interpolation and Boltzmann transport, 3 runs (6 atoms, 5 bands): from 10 s (525 irreducible k-points) to 12 s (180 irreducible k-points) on 4 vCPUs (Intel Xeon), summing to 33 s.", "Together these used 10 vCPU-minutes."]}}